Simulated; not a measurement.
{"formula": "HfTi2Ga", "space_group": "Cmcm", "property": "magnetic ordering temperature, exchange couplings and magnons", "method": {"name": "r²SCAN linear response, with a classical Monte Carlo", "program": "The DFT code and UppASD 6.0.2"}, "notes": ["The spins are turned slightly, with all the electrons free to relax, and the energy is mapped on E = −Σ J e·e over pairs of unit vectors, so a positive J favours parallel spins.", "The model leaves out anisotropy, which can hold a collinear order against a small gain.", "The Curie–Weiss temperature is much rougher than an ordering temperature, and can have the wrong sign where couplings compete.", "A coupling's neighbours are the number of such pairs that an atom of its first site has, on average.", "An element's sites are numbered as they come in the structure.", "The values leave out spin–orbit coupling.", "The remaining notes are on the crystal's structure and ground state.", "r²SCAN can give a metal moments that are too large, or that the real one lacks, and can choose the wrong order."], "caution": "Some of these results are doubtful; see the notes after them.", "values": {"neel_temperature_K": null, "mean_field_temperature_K": null, "curie_weiss_temperature_K": -37, "model_keeps_the_order": false, "magnon_bandwidth_meV": null, "mean_spins_with_what_they_induce_μB": {"Ti1": 0.71, "Ti2": 0.76}, "chief_couplings": [{"pair": "Ti1–Ti2", "distance_Å": 2.72, "neighbours": 4, "spins": "parallel", "J_meV": 9.5}, {"pair": "Ti1–Ti2", "distance_Å": 2.99, "neighbours": 2, "spins": "opposed", "J_meV": -14.7}, {"pair": "Ti1–Ti2", "distance_Å": 4.83, "neighbours": 4, "spins": "opposed", "J_meV": 3.3}, {"pair": "Ti1–Ti2", "distance_Å": 9.24, "neighbours": 4, "spins": "opposed", "J_meV": 0.21}, {"pair": "Ti1–Ti1", "distance_Å": 2.89, "neighbours": 2, "spins": "opposed", "J_meV": -19.6}, {"pair": "Ti1–Ti1", "distance_Å": 3.8, "neighbours": 2, "spins": "parallel", "J_meV": -3.3}, {"pair": "Ti1–Ti1", "distance_Å": 3.89, "neighbours": 2, "spins": "parallel", "J_meV": -5.7}, {"pair": "Ti1–Ti1", "distance_Å": 4.85, "neighbours": 4, "spins": "opposed", "J_meV": 4.5}, {"pair": "Ti2–Ti2", "distance_Å": 3.03, "neighbours": 2, "spins": "opposed", "J_meV": -5.2}, {"pair": "Ti2–Ti2", "distance_Å": 3.8, "neighbours": 2, "spins": "parallel", "J_meV": -4.8}, {"pair": "Ti2–Ti2", "distance_Å": 3.89, "neighbours": 2, "spins": "parallel", "J_meV": -3.1}]}, "structure": {"cell": {"a": 3.894, "b": 19.482, "c": 3.795}, "sites": [["Hf", "4c", 0, 0.1958, 0.25], ["Ti", "4c", 0, 0.5561, 0.25], ["Ti", "4c", 0, 0.9393, 0.25], ["Ga", "4c", 0, 0.3394, 0.25]], "relaxed_in": "r²SCAN", "starting_structure": "a calculated one from the Alexandria database"}, "ground_state": {"method": "r²SCAN", "program": "dft", "energy_above_hull_meV_per_atom": 40, "magnetic_order": "antiferromagnetic"}, "notes_on_the_results": {"notes": ["The state that began with all its spins parallel has moments of quite other sizes, and lies 14 meV per spin above this order in r²SCAN, which is far less than in the model. So its spins don't follow the model, and none of these values can be relied on.", "In this calculation it is a metal.", "All of one atom's couplings add up to: Ti1 +67.7, Ti2 +49.1 meV. In such a sum each counts as positive where it favours this order. The model fades them out between 12 and 24 Å, and each sum is of the faded ones, though the chief couplings are given whole. In the model, parallel spins lie 34 meV per spin above this order, with the structure held.", "Cooled in UppASD, the model ends in another collinear order, 1.1 meV per spin below this order. That gain is 3.6% of the cooled state's energy. In that state the Ti1–Ti2 pairs at 8.38 Å that are opposed in this order have a mean cosine of +1.00, and the Ti1–Ti2 pairs at 9.24 Å that are opposed in this order have a mean cosine of +1.00.", "In a classical Monte Carlo (UppASD) the cooled state orders at 84 K, against 250 K in mean field. Since that state isn't the collinear order that was calculated, neither of its temperatures is given as a value. Moments this small change their size as they turn, which the model leaves out, so the temperatures may be wrong by a factor of two or more.", "The response is on a k-mesh of 800 points, with a smearing of 0.1 eV.", "A metal's distant couplings converge slowly. In our test on 142 metals of up to 16 atoms, by the force theorem, a k-mesh 1.5 times as fine, with the couplings faded out by 36 Å, changed the mean-field temperature by a median 1%. It changed those stiffnesses and magnon speeds that we would give as values by a median 3%, and one in ten by over 14%, and it reversed the order's stability against small turns in 9 of the metals."]}, "run_times": {"this_property": ["r²SCAN single point (8 atoms, 100 k-points, spin-polarised, light settings): 16 s on 4 vCPUs (AMD EPYC).", "r²SCAN single point with exchange couplings (8 atoms, 800 k-points, spin-polarised): 32 min on 16 vCPUs (Intel Xeon).", "UppASD, classical Heisenberg Monte Carlo temperature scan with the model's ground state (4 spins and 3,296 couplings per cell, supercells of some thousands of spins): 7.9 min on 4 vCPUs (AMD EPYC).", "Together these used 8.9 vCPU-hours."]}}